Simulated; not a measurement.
{"formula": "Sr2GaSbO6", "space_group": "I4/m", "property": "point defect", "of": {"defect": "O vacancy", "site": ["O", "4e", 0, 0, 0.2513]}, "method": {"name": "DD-RSH-CAM supercell at one k-point, with the atoms held where r²SCAN left them after a search in PBEsol, and corrected for its size", "program": "Our DFT code for the hybrid's energies, with VASP 6.6.1 for the search and the defect's orbitals, our DFT code for the band gap and the permittivities, and pydefect 0.10.1 for the correction", "known_error": "Seven anion vacancies' levels were 0.2 eV from measured ones on average. Those checks against measurement, and any on this hybrid's levels in the notes, took its energies from VASP, and weren't repeated with our DFT code's, which are used here."}, "notes": ["In our tests on nine oxides of Zn, Cd or main-group metals, DD-RSH-CAM's gap was always wider than the measured one, by 0.7 eV on average. So this gap may be too wide, and levels may lie nearer one edge or both than is given.", "The remaining notes are on the crystal's structure and ground state.", "The gap in r²SCAN is typically 20 to 30% too narrow, by our tests."], "caution": "Some of these results are doubtful; see the notes after them.", "values": {"host_band_gap_eV": 4.62, "stable_charges": [2, 0], "further_charges_may_be_stable": true, "transition_levels": [{"charges": "+2/0", "above_valence_band_eV": 3.41, "below_conduction_band_eV": 1.21}]}, "structure": {"cell": {"a": 5.535, "c": 7.961}, "sites": [["Sr", "4d", 0, 0.5, 0.25], ["Ga", "2a", 0, 0, 0], ["Sb", "2b", 0, 0, 0.5], ["O", "4e", 0, 0, 0.2513], ["O", "8h", 0.2151, 0.2847, 0]], "relaxed_in": "r²SCAN", "starting_structure": "a calculated one from the Materials Project"}, "ground_state": {"method": "r²SCAN", "program": "our DFT code", "energy_above_hull_meV_per_atom": 0, "magnetic_order": "none"}, "notes_on_the_results": {"notes": ["Charges from +2 to 0 were calculated, in a supercell of 60 atoms whose images lie 9.6 Å apart. There, at one mean-value k-point, away from Γ, VASP relaxed eight defect structures with PBEsol, and then, with r²SCAN, the best at each charge that the defect held. A relaxation stops, often at its first step in the second functional, once it is predicted to gain under 4 meV more in the first or 8 meV in the second, and that gain is counted. One that runs out of steps may have up to 50 meV left. The size correction (after Kumagai and Oba) uses a static permittivity of 17.3 to 17.6 by axis. Of two sites it is on the one that is lowest at a charge of +2, by 0.11 eV in PBEsol. Its other charges were started only there, and on another site its levels may differ.", "VASP then ran DD-RSH-CAM on three of the defect's structures and on the perfect cell, with the atoms held. Those are the states that were stable in r²SCAN or might become so, and the hybrid hasn't tested any other charge. The valence-band top is the perfect cell's highest level, moved by r²SCAN's step from its k-point to the true top, and the gap of 4.6 eV is DD-RSH-CAM's by our DFT code. These values leave out spin–orbit coupling, which hardly changes the ground state's gap. DD-RSH-CAM's share of exact exchange falls from 100% at short range to 25% at long range, which is the inverse of the crystal's electronic permittivity, and is half way between at 0.3 Å. Our DFT code then ran each of VASP's DD-RSH-CAM supercells again, with its own PAW files, starting from VASP's spins, and sought no other spin. The hybrid's energies and forces, the potentials for its size corrections and the perfect cell's levels are all our DFT code's. VASP's runs give only the shapes and heights of the defect's orbitals, which decide whether a state counts, and the atoms' shares of the spin.", "As the Fermi level rises through the gap, the defect's charge goes from +2 to 0. (+2/0) lies 3.41 eV above the valence-band top and 1.21 eV below the conduction-band bottom. It takes more than one electron at once, but there the charge +1 lies 0.06 eV higher, so near that a negative U isn't shown. No negative state was found to be stable in the gap.", "Counting from the valence-band top, the study from r²SCAN's energies, in HSE06's gap of 3.2 eV, has (+2/+1) at 2.37 eV; (+1/0) at 2.43 eV. That puts (+2/+1) 0.87 eV and (+1/0) 0.81 eV below HSE06's conduction-band bottom.", "At a charge of +2, its nearest Sb (at first 1.98 Å away) moves about 0.15 Å outwards, and its nearest Ga (at first 2.00 Å away) moves about 0.2 Å outwards. At a charge of 0, its nearest Sb (at first 1.98 Å away) moves about 0.15 Å inwards, and its nearest Ga (at first 2.00 Å away) moves about 0.15 Å outwards.", "At a charge of +1, DD-RSH-CAM leaves a force of 0.9 eV/Å, net of any in the perfect cell, on an atom of a localised state that misses being stable by 0.06 eV, so that state might gain up to some tenths of an eV by relaxing.", "No run was made at a negative charge, since the search stops where PBEsol shows no level of the defect's own for more electrons, so such a state isn't ruled out."]}, "run_times": {"this_property": ["Our DFT code, r²SCAN DFPT permittivity and Born charges with their ground state (10 atoms, 5×5×5 k-mesh, further k-points of its own for the field's response): 16 s on 4 vCPUs (AMD EPYC 9R45).", "Our DFT code, RPA@r²SCAN dielectric matrix at one q-point with its ground state (10 atoms, 4 k-points, 1,095 empty bands, 150 eV screening cutoff): 8 s on 16 vCPUs (AMD EPYC).", "Our DFT code, DD-RSH-CAM single point (10 atoms, 4×4×4 k-mesh): 34 s on 16 vCPUs (Intel Xeon).", "Our DFT code, DD-RSH-CAM's screened stand-in single point with band energies (10 atoms, 4×4×4 k-mesh, bands at 2 k-points): 34 s on 16 vCPUs (AMD EPYC).", "Our DFT code, HSE06 single point with band energies (10 atoms, 4×4×4 k-mesh, bands at 2 k-points): 12 s on 16 vCPUs (AMD EPYC).", "Our DFT code, r²SCAN single point with band energies (10 atoms, 6×6×6 k-mesh, bands at 4 k-points): 12 s on 4 vCPUs (Intel Xeon Platinum 8259CL).", "Our DFT code, r²SCAN DFPT Γ-point phonons, permittivity and Born charges with their ground state (10 atoms, 5×5×5 k-mesh, further k-points of its own for the field's response): 45 s on 4 vCPUs (AMD EPYC 9R45).", "pydefect, finite-size charge corrections, 11 runs: 2 to 3 s each on 4 vCPUs, summing to 24 s.", "Our DFT code, DD-RSH-CAM single point of a supercell, 4 runs (1 k-point): from 3.5 min (59 atoms) to 7.9 min (59 atoms, spin-polarised) on 4 vCPUs (Intel Xeon), summing to 21 min.", "Its runs, timed or not, include those on the perfect crystal, and the semilocal search for the defect's structures."]}}